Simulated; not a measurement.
{"formula": "Bi2TeSe2", "space_group": "R-3m", "property": "point defect", "of": {"defect": "N on Te's site"}, "method": {"name": "HSE06 supercell at one k-point, with the atoms held where r²SCAN+rVV10 left them after a search in PBEsol, and corrected for its size", "program": "VASP 6.6.1, with our DFT code for the band gap and the permittivities, and pydefect 0.10.1 for the correction", "known_error": "Only two deep acceptors' levels were checked, which were 0.06 and 0.13 eV deeper than measured."}, "notes": ["Charges from +1 to −1 were calculated, in a supercell of 50 atoms whose images lie 11.2 Å apart. There, at one mean-value k-point, away from Γ, VASP relaxed seven defect structures with PBEsol, and then, with r²SCAN+rVV10, the best at each charge that the defect held. A relaxation stops, often at its first step in the second functional, once it is predicted to gain under 4 meV more in the first or 8 meV in the second, and that gain is counted. One that runs out of steps may have up to 50 meV left. The size correction (after Kumagai and Oba) uses a static permittivity of 16 to 104 by axis.", "Only the nearest neighbours are listed, so longer bonds may be left out.", "The remaining notes are on the crystal's structure and ground state.", "The ground state's two gaps alone don't show whether spin–orbit coupling has inverted the bands.", "Without spin–orbit coupling, the gap in r²SCAN+rVV10 of a compound of Pb, Bi or Po can be far wider than the real one, as it is in PbTe and Bi₂Te₃.", "With spin–orbit coupling a gap in r²SCAN+rVV10 is usually too narrow, unless the bands are inverted, so it needn't be nearer the real one than the gap without."], "caution": "The crystal's structure or ground state is in some doubt; see the notes after the results.", "values": {"host_band_gap_eV": 1.19, "stable_charges": [1, -1], "transition_levels": [{"charges": "+1/-1", "above_valence_band_eV": 0.23, "below_conduction_band_eV": 0.96}]}, "structure": {"cell": {"a": 4.236, "c": 29.873}, "sites": [["Bi", "6c", 0, 0, 0.4043], ["Te", "3a", 0, 0, 0], ["Se", "6c", 0, 0, 0.2122]], "relaxed_in": "r²SCAN+rVV10", "starting_structure": "a calculated one from the Materials Project"}, "ground_state": {"method": "r²SCAN+rVV10", "program": "our DFT code", "energy_above_hull_meV_per_atom": 41, "magnetic_order": "none"}, "notes_on_the_results": {"notes": ["VASP then ran HSE06 on three of the defect's structures and on the perfect cell, with the atoms held. Those are the states that were stable in r²SCAN or might become so, and the hybrid hasn't tested any other charge. The valence-band top is the perfect cell's highest level, moved by r²SCAN's step from its k-point to the true top, and the gap of 1.2 eV is HSE06's by our DFT code. These values leave out spin–orbit coupling, which narrows the ground state's gap by 0.92 eV.", "As the Fermi level rises through the gap, the defect's charge goes from +1 to −1. (+1/−1) lies 0.23 eV above the valence-band top and 0.96 eV below the conduction-band bottom. It takes more than one electron at once (negative U), and there the charge 0 lies 0.23 eV higher by a hydrogen-like estimate.", "Counting from the valence-band top, the study from r²SCAN+rVV10's energies, in the same gap, has (+1/−1) at 0.14 eV.", "At a charge of −1, it has 3 Bi at 2.26 Å, where Te had 6 Bi at 3.24 Å, and lies 1.0 Å off the site. At a charge of +1, it has 4 Bi at 2.21 to 3.34 Å, where Te had 6 Bi at 3.24 Å, and lies 0.8 Å off the site, and one Bi atom has moved 1.1 Å towards the defect's site.", "The remaining notes are on the crystal's structure and ground state.", "Another structure of this formula, one from the Materials Project in space group R3m, lies 40 meV per atom below the crystal."]}, "run_times": {"this_property": ["Our DFT code, r²SCAN single point, 2 runs (5 atoms): 6 s (81 k-points) and 6 s (338 k-points) on 4 vCPUs (Intel Xeon).", "Our DFT code, r²SCAN single point with band energies, 4 runs (5 atoms): from 5 s (121 k-points, bands at 4 k-points) to 8 s (81 k-points, bands at 59 k-points) on 4 vCPUs, summing to 26 s.", "Our DFT code, HSE06 single point with band energies (5 atoms, 100 k-points, bands at 7 k-points): 65 s on 16 vCPUs (AMD EPYC).", "Our DFT code, r²SCAN DFPT Γ-point phonons, permittivity and Born charges with their ground state (5 atoms, 200 k-points, 1,350-point k-mesh for the density and further k-points of its own for the field's response): 44 s on 16 vCPUs (AMD EPYC).", "pydefect, finite-size charge corrections, 8 runs: 2 to 3 s each on 4 vCPUs, summing to 18 s.", "Its runs, timed or not, include those on the perfect crystal, and the semilocal search for the defect's structures."]}}